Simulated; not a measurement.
{"formula": "Y3IrPd2In3", "space_group": "P-62m", "property": "Mössbauer parameters", "of": {"nucleus": "193Ir"}, "method": {"name": "r²SCAN", "program": "dft", "known_error": "These runs use's own PAW data, which differ from the ground state's."}, "notes": ["Spin–orbit coupling is left out, which can move the gradients at and beside Ir and In. In our tests it moved some heavy elements' by next to nothing, and Bi's in Bi₂Se₃ by over half."], "values": {"sites": {"Ir": {"isomer_shift_mm_per_s": 0.47, "quadrupole_splitting_mm_per_s": 1.94, "Vzz_1e21_V_per_m2": 12.6, "asymmetry": 0, "Vzz_axis": "along c"}}}, "structure": {"cell": {"a": 7.554, "c": 3.958}, "sites": [["Y", "3f", 0.4004, 0, 0], ["Ir", "1a", 0, 0, 0], ["Pd", "2d", "1/3", "2/3", 0.5], ["In", "3g", 0.7439, 0, 0.5]], "relaxed_in": "r²SCAN", "starting_structure": "a calculated one from the Open Quantum Materials Database"}, "ground_state": {"method": "r²SCAN", "program": "dft", "energy_above_hull_meV_per_atom": 24, "magnetic_order": "none"}, "notes_on_the_results": {"notes": ["The parameters are for atoms at rest. Velocities are for the γ ray of 73 keV. The splitting has the sign of eQVzz, for the ground level's tabulated quadrupole moment Q of +751 mb (Stone, IAEA, INDC(NDS)-0833, 2021).", "By Löwdin's projections in the DFT code, Ir's d orbitals hold 8.20 electrons, and dxy + dx²−y² − (dxz + dyz)/2 − dz² is +0.06, with z along the axis of Vzz. These counts move charge from anions to cations, so they compare only between sites with like neighbours, and to about 0.03 electron. A positive imbalance makes Vzz more positive, but uneven p orbitals, which aren't counted, often outweigh it.", "The isomer shift is against Ir metal, from the density at the nucleus by a straight line that is fitted to the measured shifts of 7 sites. So few sites make the known error itself unsure, and five of them are complex ions, which we calculated in salts of our own choice."]}, "run_times": {"this_property": ["r²SCAN single point with electric field gradients (9 atoms, 2,541 k-points): 2.8 min on 4 vCPUs (Intel Xeon).", "r²SCAN single point with electric field gradients on a coarser k-mesh as a check (9 atoms, 1,296 k-points): 50 s on 4 vCPUs (Intel Xeon).", "r²SCAN single point (9 atoms, 588 k-points): 33 s on 4 vCPUs (AMD EPYC).", "Together these used 17 vCPU-minutes."]}}